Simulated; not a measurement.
{"formula": "C10H20F2N2O2Si2", "space_group": "P2_1/c", "property": "spin–orbit splittings at the band edges", "method": {"name": "r²SCAN with spin–orbit coupling", "program": "dft", "known_error": "In our tests on 11 semiconductors with no atom heavier than tellurium, r²SCAN's split-off energies were typically 5% under the measured ones (in Carrier and Wei, arXiv:cond-mat/0403409), while its gaps are usually too narrow, and its spin splittings have had only one test against measurement (Sakano et al., arXiv:1205.3005)."}, "notes": ["The bands, and so the gap, were made self-consistent with spin–orbit coupling, with no atom moved.", "The crystal has an inversion, which with time reversal keeps every level twofold, so no band's spins are split.", "Coordinates of k are in the reciprocal axes of the conventional cell.", "The remaining notes are on the crystal's structure and ground state.", "In a crystal of molecules, the gap in r²SCAN+rVV10 was typically 35 to 45% narrower than by G₀W₀ in our tests."], "caution": "The crystal's structure or ground state is in some doubt; see the notes after the results.", "structure": {"cell": {"a": 6.97, "b": 9.552, "c": 10.264, "beta": 88.34}, "sites": [["N", "4e", 0.0174, 0.0594, 0.1231], ["H", "4e", 0.0615, 0.2469, 0.2218], ["H", "4e", 0.1294, 0.0879, 0.5469], ["H", "4e", 0.1386, 0.096, 0.3039], ["H", "4e", 0.2167, 0.1731, 0.0116], ["H", "4e", 0.325, 0.4952, -0.0332], ["H", "4e", 0.363, 0.666, 0.7619], ["H", "4e", 0.3064, 0.0168, 0.079], ["H", "4e", 0.3621, 0.1026, 0.6107], ["H", "4e", 0.4681, 0.697, 0.6065], ["H", "4e", 0.5322, 0.6988, 0.2414], ["Si", "4e", 0.2122, 0.631, 0.1577], ["C", "4e", 0.0241, 0.1377, 0.2442], ["C", "4e", 0.1528, 0.5095, 0.4073], ["C", "4e", 0.1813, 0.0636, 0.0338], ["C", "4e", 0.2638, 0.468, 0.0627], ["C", "4e", 0.4135, 0.7484, 0.695], ["O", "4e", 0.2923, 0.5208, 0.3285], ["F", "4e", 0.1203, 0.7264, 0.0365]], "relaxed_in": "r²SCAN+rVV10", "starting_structure": "a measured one from the Crystallography Open Database"}, "values": {"r²SCAN_gap_without_the_coupling_eV": 5.16, "r²SCAN_gap_with_the_coupling_eV": 5.16, "valence_top_at": "near k = (0.17, 0, 0.5)", "conduction_bottom_at": "zone-boundary point k = (0.5, 0, 0)", "valence_spin_splitting_meV": 0, "valence_spin_splitting_coefficient_α_eV_Å": 0, "conduction_spin_splitting_meV": 0, "conduction_spin_splitting_coefficient_α_eV_Å": 0}, "ground_state": {"method": "r²SCAN+rVV10", "program": "dft", "energy_above_hull_meV_per_atom": 235, "magnetic_order": "none"}, "notes_on_the_results": {"notes": ["Without the coupling, neither edge is a threefold level that lies clear of the other bands, so no split-off energy is given.", "The remaining notes are on the crystal's structure and ground state.", "The crystal's relaxation moved far from the starting structure.", "Its volume ends 8% smaller and its cell's b ends 8% shorter than in the measured structure from which it began. The calculation leaves out thermal and zero-point expansion."]}, "run_times": {"this_property": ["r²SCAN single point, 2 runs (76 atoms): 12 s (16 k-points) and 24 s (60 k-points) on 16 vCPUs (Intel Xeon).", "r²SCAN single point with band energies, 3 runs (76 atoms, 16 k-points): from 24 s (bands at 39 k-points) to 42 s (bands at 48 k-points) on 16 vCPUs (Intel Xeon), summing to 1.7 min.", "r²SCAN+SOC single point with band energies (76 atoms, 16 k-points, with a search for the band edges over many further k-points): 80 s on 16 vCPUs (Intel Xeon).", "Together these used 58 vCPU-minutes."]}}